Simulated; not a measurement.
{"series": "A free film of non-polar orthorhombic (Pbcn) HfO2 with (011) faces, 8 layers of cations thick, at its crystal's own lattice, with both faces ended alike", "what_changes": "the ending", "about": "These values are gathered from the members' own records, and the series may have further members that aren't given here. A pair of members is compared in the methods that have both. The methods disagree on it if two put it in opposite orders, each by more than any stated margin, and it's otherwise too close to tell if one is within that margin. Signs are counted likewise. A percentage is null where the mean size is within the margin. Agreement between methods doesn't show that they're right.", "quantities": [{"quantity": "the film's gap, in eV", "methods_and_checks": [{"for": ["bare"], "about": "Single points, in VASP unless another code is named, on r²SCAN+rVV10 structures that the learned potential PET-MAD searched, at 0 K with static nuclei. One-shot HSE06 is HSE06's energy and levels on r²SCAN+rVV10's orbitals, without self-consistency. The crystals' ionisation energies in HSE06, one-shot or self-consistent, against 9 from photoemission on oxides and GaN: 7% off on average (our mark is 10%), and 3 are too large in size; the changes between them are 71% off (mark 50%), and 24 of 27 go the right way. This missed our marks. A search with twice the effort, from another seed, found a lower form, by over 0.02 J/m², in 0 of 40 bare films that keep their phase. The largest gain was 0.00 J/m², or 0% of their mean surface energy. The records give the forms so found, but a film with no such start may have missed as much. One-shot gaps are wider than self-consistent ones by 10% in TiO2, 32% in CeO2, and within 5% of them in our other compounds that had both."}, {"for": ["2 × (H2O taken up) on each face", "3 × (H2O taken up) on each face"], "about": "Single points, in VASP unless another code is named, on r²SCAN+rVV10 structures that the learned potential PET-MAD searched, at 0 K with static nuclei. One-shot HSE06 is HSE06's energy and levels on r²SCAN+rVV10's orbitals, without self-consistency. The crystals' ionisation energies in HSE06, one-shot or self-consistent, against 9 from photoemission on oxides and GaN: 7% off on average (our mark is 10%), and 3 are too large in size; the changes between them are 71% off (mark 50%), and 24 of 27 go the right way. This missed our marks. A search with twice the effort, from another seed, found a lower form, by over 0.02 J/m², in 3 of 34 films with an ending or moved ions that keep their phase. The largest gain was 0.09 J/m², or 8% of their mean surface energy. The records give the forms so found, but a film with no such start may have missed as much. With hydrogen on the faces, the levels depend on which of several nearly tied arrangements is lowest. In 33 of our first 94 watered films with several forms, those within 0.1 eV of each other differed by over 0.5 eV in the vacuum's step, and by up to 1.9 eV, or 30% of an ionisation energy. One-shot gaps are wider than self-consistent ones by 10% in TiO2, 32% in CeO2, and within 5% of them in our other compounds that had both."}], "members": [{"member": "bare", "r²SCAN+rVV10": 4.77, "one-shot HSE06": 5.94, "HSE06": 5.8}, {"member": "2 × (H2O taken up) on each face", "note": "A film that we count as having left this phase is 0.04 J/m² lower in r²SCAN+rVV10. The bare film that its change counts from lies on another cut of the crystal, so that change includes rearranging the film from one cut to the other.", "r²SCAN+rVV10": 5.3, "one-shot HSE06": 6.34}, {"member": "3 × (H2O taken up) on each face", "note": "The bare film that its change counts from lies on another cut of the crystal, so that change includes rearranging the film from one cut to the other.", "r²SCAN+rVV10": 5.36, "one-shot HSE06": 6.6}], "agreement": {"margin": 0.05, "all methods": {"on_each_member's_sign": {"agree": 3, "disagree": 0}, "on_each_pair's_order": {"agree": 3, "disagree": 0}}, "one-shot HSE06 against r²SCAN+rVV10": {"on_each_member's_sign": {"agree": 3, "disagree": 0}, "on_each_pair's_order": {"agree": 3, "disagree": 0}, "mean_difference": 1.15, "mean_absolute_difference_as_percent_of_the_mean_size": 22.4, "mean_absolute_difference_in_changes_between_members_as_percent_of_their_mean_size": 33.9}}}, {"quantity": "the crystal's ionisation energy through the film's faces, as their mean, in eV", "methods_and_checks": [{"for": ["bare"], "about": "Single points, in VASP unless another code is named, on r²SCAN+rVV10 structures that the learned potential PET-MAD searched, at 0 K with static nuclei. One-shot HSE06 is HSE06's energy and levels on r²SCAN+rVV10's orbitals, without self-consistency. The crystals' ionisation energies in HSE06, one-shot or self-consistent, against 9 from photoemission on oxides and GaN: 7% off on average (our mark is 10%), and 3 are too large in size; the changes between them are 71% off (mark 50%), and 24 of 27 go the right way. This missed our marks. A search with twice the effort, from another seed, found a lower form, by over 0.02 J/m², in 0 of 40 bare films that keep their phase. The largest gain was 0.00 J/m², or 0% of their mean surface energy. The records give the forms so found, but a film with no such start may have missed as much. One-shot gaps are wider than self-consistent ones by 10% in TiO2, 32% in CeO2, and within 5% of them in our other compounds that had both."}, {"for": ["2 × (H2O taken up) on each face", "3 × (H2O taken up) on each face"], "about": "Single points, in VASP unless another code is named, on r²SCAN+rVV10 structures that the learned potential PET-MAD searched, at 0 K with static nuclei. One-shot HSE06 is HSE06's energy and levels on r²SCAN+rVV10's orbitals, without self-consistency. The crystals' ionisation energies in HSE06, one-shot or self-consistent, against 9 from photoemission on oxides and GaN: 7% off on average (our mark is 10%), and 3 are too large in size; the changes between them are 71% off (mark 50%), and 24 of 27 go the right way. This missed our marks. A search with twice the effort, from another seed, found a lower form, by over 0.02 J/m², in 3 of 34 films with an ending or moved ions that keep their phase. The largest gain was 0.09 J/m², or 8% of their mean surface energy. The records give the forms so found, but a film with no such start may have missed as much. With hydrogen on the faces, the levels depend on which of several nearly tied arrangements is lowest. In 33 of our first 94 watered films with several forms, those within 0.1 eV of each other differed by over 0.5 eV in the vacuum's step, and by up to 1.9 eV, or 30% of an ionisation energy. One-shot gaps are wider than self-consistent ones by 10% in TiO2, 32% in CeO2, and within 5% of them in our other compounds that had both."}], "members": [{"member": "bare", "r²SCAN+rVV10": 8.02, "one-shot HSE06": 8.76, "HSE06": 8.77}, {"member": "2 × (H2O taken up) on each face", "note": "A film that we count as having left this phase is 0.04 J/m² lower in r²SCAN+rVV10. The bare film that its change counts from lies on another cut of the crystal, so that change includes rearranging the film from one cut to the other.", "r²SCAN+rVV10": 6.76, "one-shot HSE06": 7.5}, {"member": "3 × (H2O taken up) on each face", "note": "The bare film that its change counts from lies on another cut of the crystal, so that change includes rearranging the film from one cut to the other.", "r²SCAN+rVV10": 7.42, "one-shot HSE06": 8.16}], "agreement": {"margin": 0.05, "all methods": {"on_each_member's_sign": {"agree": 3, "disagree": 0}, "on_each_pair's_order": {"agree": 3, "disagree": 0}}, "one-shot HSE06 against r²SCAN+rVV10": {"on_each_member's_sign": {"agree": 3, "disagree": 0}, "on_each_pair's_order": {"agree": 3, "disagree": 0}, "mean_difference": 0.74, "mean_absolute_difference_as_percent_of_the_mean_size": 10.0, "mean_absolute_difference_in_changes_between_members_as_percent_of_their_mean_size": 0.0}}}, {"quantity": "the mean surface stress, in N/m", "methods_and_checks": [{"for": ["bare"], "about": "Single points, in VASP unless another code is named, on r²SCAN+rVV10 structures that the learned potential PET-MAD searched, at 0 K with static nuclei. One-shot HSE06 is HSE06's energy and levels on r²SCAN+rVV10's orbitals, without self-consistency. It hasn't been checked against measurements. A search with twice the effort, from another seed, found a lower form, by over 0.02 J/m², in 0 of 40 bare films that keep their phase. The largest gain was 0.00 J/m², or 0% of their mean surface energy. The records give the forms so found, but a film with no such start may have missed as much."}, {"for": ["2 × (H2O taken up) on each face", "3 × (H2O taken up) on each face"], "about": "Single points, in VASP unless another code is named, on r²SCAN+rVV10 structures that the learned potential PET-MAD searched, at 0 K with static nuclei. One-shot HSE06 is HSE06's energy and levels on r²SCAN+rVV10's orbitals, without self-consistency. It hasn't been checked against measurements. A search with twice the effort, from another seed, found a lower form, by over 0.02 J/m², in 3 of 34 films with an ending or moved ions that keep their phase. The largest gain was 0.09 J/m², or 8% of their mean surface energy. The records give the forms so found, but a film with no such start may have missed as much."}], "members": [{"member": "bare", "r²SCAN+rVV10": -1.8}, {"member": "2 × (H2O taken up) on each face", "note": "A film that we count as having left this phase is 0.04 J/m² lower in r²SCAN+rVV10. The bare film that its change counts from lies on another cut of the crystal, so that change includes rearranging the film from one cut to the other.", "r²SCAN+rVV10": -0.18}, {"member": "3 × (H2O taken up) on each face", "note": "The bare film that its change counts from lies on another cut of the crystal, so that change includes rearranging the film from one cut to the other.", "r²SCAN+rVV10": 0.53}]}, {"quantity": "the mean surface energy of its two faces, against free H2O at 0 K, in J/m²", "methods_and_checks": ["Single points, in VASP unless another code is named, on r²SCAN+rVV10 structures that the learned potential PET-MAD searched, at 0 K with static nuclei. One-shot HSE06 is HSE06's energy and levels on r²SCAN+rVV10's orbitals, without self-consistency. r²SCAN+rVV10's adsorption energies of water, with no vibrations, against 10 heats measured on oxides' powders: 39% off on average (our mark is 25%), and 10 are too large in size; the changes between them are 59% off (mark 50%), and 26 of 33 go the right way. This missed our marks. r²SCAN+rVV10's adsorption energies of water and ammonia, with no vibrations, against 6 from thermal desorption off single faces of TiO2 and MgO: 24% off on average (our mark is 25%), and 5 are too large in size; the changes between them are 40% off (mark 50%), and 6 of 6 go the right way. This met our marks. r²SCAN+rVV10's surface energies with water, against 7 measured on powders: 62% off on average (our mark is 25%), and 0 are too large in size; the changes between them are 92% off (mark 50%), and 13 of 17 go the right way. This missed our marks. A search with twice the effort, from another seed, found a lower form, by over 0.02 J/m², in 3 of 34 films with an ending or moved ions that keep their phase. The largest gain was 0.09 J/m², or 8% of their mean surface energy. The records give the forms so found, but a film with no such start may have missed as much."], "members": [{"member": "2 × (H2O taken up) on each face", "note": "A film that we count as having left this phase is 0.04 J/m² lower in r²SCAN+rVV10. The bare film that its change counts from lies on another cut of the crystal, so that change includes rearranging the film from one cut to the other.", "r²SCAN+rVV10": 0.403, "r²SCAN": 0.325, "PBEsol": 0.227, "LDA": 0.061, "one-shot HSE06": 0.367}, {"member": "3 × (H2O taken up) on each face", "note": "The bare film that its change counts from lies on another cut of the crystal, so that change includes rearranging the film from one cut to the other.", "r²SCAN+rVV10": -0.173, "r²SCAN": -0.211, "PBEsol": -0.282, "LDA": -0.576, "one-shot HSE06": -0.101}], "agreement": {"margin": 0.02, "all methods": {"on_each_member's_sign": {"agree": 2, "disagree": 0}, "on_each_pair's_order": {"agree": 1, "disagree": 0}}, "r²SCAN against r²SCAN+rVV10": {"on_each_member's_sign": {"agree": 2, "disagree": 0}, "on_each_pair's_order": {"agree": 1, "disagree": 0}, "mean_difference": -0.058, "mean_absolute_difference_as_percent_of_the_mean_size": 20.1, "mean_absolute_difference_in_changes_between_members_as_percent_of_their_mean_size": 6.9}, "PBEsol against r²SCAN+rVV10": {"on_each_member's_sign": {"agree": 2, "disagree": 0}, "on_each_pair's_order": {"agree": 1, "disagree": 0}, "mean_difference": -0.143, "mean_absolute_difference_as_percent_of_the_mean_size": 49.5, "mean_absolute_difference_in_changes_between_members_as_percent_of_their_mean_size": 11.6}, "LDA against r²SCAN+rVV10": {"on_each_member's_sign": {"agree": 2, "disagree": 0}, "on_each_pair's_order": {"agree": 1, "disagree": 0}, "mean_difference": -0.372, "mean_absolute_difference_as_percent_of_the_mean_size": 129.3, "mean_absolute_difference_in_changes_between_members_as_percent_of_their_mean_size": 10.6}, "one-shot HSE06 against r²SCAN+rVV10": {"on_each_member's_sign": {"agree": 2, "disagree": 0}, "on_each_pair's_order": {"agree": 1, "disagree": 0}, "mean_difference": 0.018, "mean_absolute_difference_as_percent_of_the_mean_size": 18.8, "mean_absolute_difference_in_changes_between_members_as_percent_of_their_mean_size": 18.8}}}, {"quantity": "the film's energy over the compound's usual crystal, against free H2O at 0 K, in meV per cation", "methods_and_checks": ["Single points, in VASP unless another code is named, on r²SCAN+rVV10 structures that the learned potential PET-MAD searched, at 0 K with static nuclei. One-shot HSE06 is HSE06's energy and levels on r²SCAN+rVV10's orbitals, without self-consistency. r²SCAN+rVV10's adsorption energies of water, with no vibrations, against 10 heats measured on oxides' powders: 39% off on average (our mark is 25%), and 10 are too large in size; the changes between them are 59% off (mark 50%), and 26 of 33 go the right way. This missed our marks. r²SCAN+rVV10's adsorption energies of water and ammonia, with no vibrations, against 6 from thermal desorption off single faces of TiO2 and MgO: 24% off on average (our mark is 25%), and 5 are too large in size; the changes between them are 40% off (mark 50%), and 6 of 6 go the right way. This met our marks. r²SCAN+rVV10's surface energies with water, against 7 measured on powders: 62% off on average (our mark is 25%), and 0 are too large in size; the changes between them are 92% off (mark 50%), and 13 of 17 go the right way. This missed our marks. A search with twice the effort, from another seed, found a lower form, by over 0.02 J/m², in 3 of 34 films with an ending or moved ions that keep their phase. The largest gain was 0.09 J/m², or 8% of their mean surface energy. The records give the forms so found, but a film with no such start may have missed as much."], "members": [{"member": "2 × (H2O taken up) on each face", "note": "A film that we count as having left this phase is 0.04 J/m² lower in r²SCAN+rVV10. The bare film that its change counts from lies on another cut of the crystal, so that change includes rearranging the film from one cut to the other.", "r²SCAN+rVV10": 239.3, "r²SCAN": 188.6, "PBEsol": 200.1, "LDA": 202.7, "one-shot HSE06": 173.9}, {"member": "3 × (H2O taken up) on each face", "note": "The bare film that its change counts from lies on another cut of the crystal, so that change includes rearranging the film from one cut to the other.", "r²SCAN+rVV10": 69.3, "r²SCAN": 30.3, "PBEsol": 49.7, "LDA": 14.9, "one-shot HSE06": 35.6}], "agreement": {"margin": 3.0, "all methods": {"on_each_member's_sign": {"agree": 2, "disagree": 0}, "on_each_pair's_order": {"agree": 1, "disagree": 0}}, "r²SCAN against r²SCAN+rVV10": {"on_each_member's_sign": {"agree": 2, "disagree": 0}, "on_each_pair's_order": {"agree": 1, "disagree": 0}, "mean_difference": -44.9, "mean_absolute_difference_as_percent_of_the_mean_size": 29.1, "mean_absolute_difference_in_changes_between_members_as_percent_of_their_mean_size": 6.9}, "PBEsol against r²SCAN+rVV10": {"on_each_member's_sign": {"agree": 2, "disagree": 0}, "on_each_pair's_order": {"agree": 1, "disagree": 0}, "mean_difference": -29.4, "mean_absolute_difference_as_percent_of_the_mean_size": 19.1, "mean_absolute_difference_in_changes_between_members_as_percent_of_their_mean_size": 11.5}, "LDA against r²SCAN+rVV10": {"on_each_member's_sign": {"agree": 2, "disagree": 0}, "on_each_pair's_order": {"agree": 1, "disagree": 0}, "mean_difference": -45.5, "mean_absolute_difference_as_percent_of_the_mean_size": 29.5, "mean_absolute_difference_in_changes_between_members_as_percent_of_their_mean_size": 10.5}, "one-shot HSE06 against r²SCAN+rVV10": {"on_each_member's_sign": {"agree": 2, "disagree": 0}, "on_each_pair's_order": {"agree": 1, "disagree": 0}, "mean_difference": -49.5, "mean_absolute_difference_as_percent_of_the_mean_size": 32.1, "mean_absolute_difference_in_changes_between_members_as_percent_of_their_mean_size": 18.6}}}, {"quantity": "the energy of the change from the bare film, against free H2O at 0 K, in eV for each (H2O taken up)", "methods_and_checks": ["Single points, in VASP unless another code is named, on r²SCAN+rVV10 structures that the learned potential PET-MAD searched, at 0 K with static nuclei. One-shot HSE06 is HSE06's energy and levels on r²SCAN+rVV10's orbitals, without self-consistency. r²SCAN+rVV10's adsorption energies of water, with no vibrations, against 10 heats measured on oxides' powders: 39% off on average (our mark is 25%), and 10 are too large in size; the changes between them are 59% off (mark 50%), and 26 of 33 go the right way. This missed our marks. r²SCAN+rVV10's adsorption energies of water and ammonia, with no vibrations, against 6 from thermal desorption off single faces of TiO2 and MgO: 24% off on average (our mark is 25%), and 5 are too large in size; the changes between them are 40% off (mark 50%), and 6 of 6 go the right way. This met our marks. r²SCAN+rVV10's surface energies with water, against 7 measured on powders: 62% off on average (our mark is 25%), and 0 are too large in size; the changes between them are 92% off (mark 50%), and 13 of 17 go the right way. This missed our marks. A search with twice the effort, from another seed, found a lower form, by over 0.02 J/m², in 3 of 34 films with an ending or moved ions that keep their phase. The largest gain was 0.09 J/m², or 8% of their mean surface energy. The records give the forms so found, but a film with no such start may have missed as much."], "members": [{"member": "2 × (H2O taken up) on each face", "note": "A film that we count as having left this phase is 0.04 J/m² lower in r²SCAN+rVV10. The bare film that its change counts from lies on another cut of the crystal, so that change includes rearranging the film from one cut to the other.", "r²SCAN+rVV10": -1.973, "r²SCAN": -1.81, "PBEsol": -1.739, "LDA": -2.151, "one-shot HSE06": -1.589}, {"member": "3 × (H2O taken up) on each face", "note": "The bare film that its change counts from lies on another cut of the crystal, so that change includes rearranging the film from one cut to the other.", "r²SCAN+rVV10": -1.769, "r²SCAN": -1.629, "PBEsol": -1.56, "LDA": -1.935, "one-shot HSE06": -1.428}], "agreement": {"margin": 0.03, "all methods": {"on_each_member's_sign": {"agree": 2, "disagree": 0}, "on_each_pair's_order": {"agree": 1, "disagree": 0}}, "r²SCAN against r²SCAN+rVV10": {"on_each_member's_sign": {"agree": 2, "disagree": 0}, "on_each_pair's_order": {"agree": 1, "disagree": 0}, "mean_difference": 0.151, "mean_absolute_difference_as_percent_of_the_mean_size": 8.1, "mean_absolute_difference_in_changes_between_members_as_percent_of_their_mean_size": 11.3}, "PBEsol against r²SCAN+rVV10": {"on_each_member's_sign": {"agree": 2, "disagree": 0}, "on_each_pair's_order": {"agree": 1, "disagree": 0}, "mean_difference": 0.221, "mean_absolute_difference_as_percent_of_the_mean_size": 11.8, "mean_absolute_difference_in_changes_between_members_as_percent_of_their_mean_size": 12.3}, "LDA against r²SCAN+rVV10": {"on_each_member's_sign": {"agree": 2, "disagree": 0}, "on_each_pair's_order": {"agree": 1, "disagree": 0}, "mean_difference": -0.172, "mean_absolute_difference_as_percent_of_the_mean_size": 9.2, "mean_absolute_difference_in_changes_between_members_as_percent_of_their_mean_size": 5.9}, "one-shot HSE06 against r²SCAN+rVV10": {"on_each_member's_sign": {"agree": 2, "disagree": 0}, "on_each_pair's_order": {"agree": 1, "disagree": 0}, "mean_difference": 0.363, "mean_absolute_difference_as_percent_of_the_mean_size": 19.4, "mean_absolute_difference_in_changes_between_members_as_percent_of_their_mean_size": 21.1}}}]}